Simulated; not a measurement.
{"formula": "Y4SnGeN", "space_group": "Cmcm", "property": "magnetic ground state among collinear orders", "method": {"name": "r²SCAN", "program": "dft", "known_error": "On metals with no moment on V to Ni or in an f shell in our tests, it told rightly whether a magnet has a net moment or is an antiferromagnet in 4 of 7, gave moments to 7 of 18 that have no magnetic order, and made weak magnets' moments several times too large. Its competing phases and elements may have used any of our builds. Put on one zero, their energies agreed within 0.13 meV per atom in nine of ten, but about one magnetic run in fifty ended in another state."}, "notes": ["The moments are spins alone, and a site's is that within a sphere whose radius is about 0.4 of its atom's shortest bond.", "A label such as Y1 counts that element's sites, in the structure's order.", "The values with spin–orbit coupling rest on a further run, with no atom moved and the spins started along c. All the others leave it out.", "The polarisation is averaged over about 0.1 eV."], "caution": "Some of these results are doubtful; see the notes after them.", "structure": {"cell": {"a": 6.543, "b": 15.678, "c": 6.549}, "sites": [["Y", "4c", 0, 0.0802, 0.25], ["Y", "4c", 0, 0.412, 0.25], ["Y", "8d", 0.25, 0.25, 0], ["Sn", "4c", 0, 0.607, 0.25], ["Ge", "4c", 0, 0.8866, 0.25], ["N", "4c", 0, 0.2484, 0.25]], "relaxed_in": "r²SCAN", "starting_structure": "a calculated one from the Alexandria database"}, "values": {"magnetic_order": "ferromagnetic", "kind_of_order_is_decided_in_this_method": false, "net_moment_μB_per_formula_unit": 0.47, "magnetisation_T": 0.033, "site_moments_μB": {"Y1": 0.05, "Y2": 0.07}, "spin_polarisation_at_fermi_level_percent": 41, "with_spin_orbit": {"net_spin_moment_μB_per_formula_unit": 0.49}, "without_it_on_the_same_k_points": {"net_spin_moment_μB_per_formula_unit": 0.49}, "list_of_orders": [{"order": "parallel spins", "energy_meV_per_magnetic_atom": 0}, {"order": "no moments", "energy_meV_per_magnetic_atom": 3.1}]}, "ground_state": {"method": "r²SCAN", "program": "dft", "energy_above_hull_meV_per_atom": 93}, "notes_on_the_results": {"notes": ["By their coarse meshes of k-points, the list's energies can be several meV off.", "The magnetic order is undecided, since the lowest states are too close to rank with confidence. One of them has no moments, and the values are for another. The pairs that N bridges at over 140° are Y–N–Y at 5.20 Å (180°). DFT often gives a metal weak moments that the real one lacks, so this one's may not be real.", "This is the lowest state found from seven collinear starts. The list's distances and energies, per magnetic atom, are from rougher runs with fewer k-points, on the structure to which parallel spins first relaxed. With the two compared states relaxed and with the full k-points, the best other state lies 1.2 meV per magnetic atom higher. Most of the moment lies outside the spheres of the atoms that count as magnetic, so these energies aren't couplings between those atoms' spins. The atoms that count as magnetic here are half of the Y."]}}